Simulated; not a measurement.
{"formula": "Ca2YAgS4", "space_group": "P2/m", "property": "orbital make-up of the electronic states", "method": {"name": "r²SCAN, with Löwdin's projections of the states", "program": "our DFT code", "known_error": "In our tests on 61 crystals, our DFT code and VASP agreed within 0.05 eV on a centre and 1 point on a share nine times in ten, but another choice of orbitals often changes a share by 10 to 60% of itself, and typically moves a centre by 0.1 eV, or by 0.3 for an early metal's d and 0.7 for a metal's p."}, "notes": ["Our DFT code projects the states on free atoms' orbitals, made orthogonal by Löwdin's method, and our own script averages over energy, so counts and shares are approximate.", "A shell's centre is the mean energy of the middle 80% of its filled states, over all its element's atoms, and its marks are the means around their 10% and 90% points. Its count includes its share of the bonds, so a formally empty shell has one too.", "Energies are from the valence-band top, and states are counted down to −12 eV, or −17 for Y 4d and S 3p. A shell may have gaps between its marks, so its centre is a mean and needn't be a level. Weight in a distant band can pull a mark far out, and the centre too.", "The shares of the highest filled and the lowest empty state are means over any states that are degenerate with them. Those within 0.3 eV can differ, since a flatter band nearby can outweigh that state.", "The rest of the states lies in shells that aren't named, such as most elements' outer s, or in no orbital, as between the atoms. Most metals' empty p shells aren't projected on, so their neighbours' counts and shares take in part of that weight.", "The empty d shell of Ca is projected on for the shares, and not for the counts.", "The d shells of Ca and Y are wide enough to take in part of the neighbours' states, so their weight in the filled states can be too high.", "The remaining notes are on the crystal's structure and ground state.", "r²SCAN puts Cu's and Ag's filled d levels too high, so such a compound's gap is typically 0.6 to 1.1 eV too narrow, and can close."], "values": {"filled_shells": {"Ag 4d": {"electrons_per_atom": 9.9, "centre_eV": -2.62, "lower_mark_eV": -3.6, "upper_mark_eV": -0.8}, "Y 4d": {"electrons_per_atom": 1.7, "centre_eV": null, "lower_mark_eV": null, "upper_mark_eV": -1.9}, "S 3p": {"electrons_per_atom": 5.1, "centre_eV": -2.54, "lower_mark_eV": -3.9, "upper_mark_eV": -0.8}}, "shares_within_0.3_eV_of_the_valence_band_top_percent": {"S 3p": 64, "Ag 4d": 27, "Ca 3d": 4, "Y 4d": 2, "the rest": 3}, "shares_within_0.3_eV_of_the_conduction_band_bottom_percent": {"Y 4d": 60, "Ca 3d": 31, "S 3p": 4, "Ag 4d": 1, "the rest": 5}, "shares_of_the_highest_filled_state_percent": {"S 3p": 72, "Ag 4d": 24, "Ca 3d": 2, "the rest": 2}, "shares_of_the_lowest_empty_state_percent": {"Y 4d": 58, "Ca 3d": 33, "S 3p": 2, "Ag 4d": 1, "the rest": 5}}, "structure": {"cell": {"a": 6.87, "b": 4.003, "c": 6.863, "beta": 109.38}, "sites": [["Ag", "1a", 0, 0, 0], ["Ca", "1e", 0.5, 0.5, 0], ["Ca", "1g", 0.5, 0, 0.5], ["Y", "1f", 0, 0.5, 0.5], ["S", "2m", 0.2446, 0, 0.7402], ["S", "2n", 0.2463, 0.5, 0.2568]], "relaxed_in": "r²SCAN", "starting_structure": "a calculated one from the Alexandria database"}, "ground_state": {"method": "r²SCAN", "program": "our DFT code", "energy_above_hull_meV_per_atom": 47, "magnetic_order": "none"}, "notes_on_the_results": {"notes": ["Part of Y 4d lies far down, among the s bands, which pull its lower mark down to −12.2 eV, and can pull its centre too, which comes out at −4.01 eV, so neither is given as a value."]}, "run_times": {"this_property": ["Our DFT code, r²SCAN single point with density of states, 2 runs (8 atoms, 96 k-points, 1,134-point k-mesh for the density of states): 16 to 18 s each on 16 vCPUs (AMD EPYC).", "Of these, the runs added for the analysis of the shells (methods run: r²SCAN) used 4.3 vCPU-minutes.", "Of these, the runs added for the analysis of the band edges (methods run: r²SCAN) used 4.8 vCPU-minutes.", "A calculation may also rest on runs that weren't added for it."]}}